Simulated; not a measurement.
{"formula": "TaV3Se8", "space_group": "R-3m", "property": "electric field gradients and quadrupole couplings", "method": {"name": "r²SCAN+rVV10", "program": "dft", "known_error": "In our tests on 74 crystals, none a known magnet or with a U, 83 quadrupole couplings lay typically 10% from the measured ones, but small ones can be far off, and in four salts with nearly degenerate d orbitals Fe's Mössbauer splittings were mostly 1.6 to 3 times too large."}, "notes": ["The gradients are for atoms at rest. Vzz is the tensor's principal value of largest size. A coupling is the size of eQVzz/h, for the isotope's tabulated quadrupole moment Q (Stone, IAEA, INDC(NDS)-0833, 2021). A site's number counts its element's sites in the structure's order.", "Spin–orbit coupling is left out, which can move the gradients at and beside Ta. In our tests it moved some heavy elements' by next to nothing, and Bi's in Bi₂Se₃ by over half.", "The gradients are those of the magnetic state, whose order, uneven filling of the orbitals or slight distortion can give a site a gradient or an asymmetry that the structure's symmetry forbids. Where it makes a site's atoms differ, the largest is given. An NQR line leaves out the hyperfine field of that order, which would split it.", "The remaining notes are on the crystal's structure and ground state.", "Without a U, r²SCAN+rVV10 can turn an insulating sulfide or selenide with moments into a metal, as r²SCAN did GaV₄S₈ in our tests, though most such metals had no gap in HSE06 either.", "r²SCAN+rVV10 can give a metal moments that are too large, or that the real one lacks, and can choose the wrong order."], "caution": "Some of these results are doubtful; see the notes after them.", "structure": {"cell": {"a": 6.917, "c": 18.927}, "sites": [["Ta", "3a", 0, 0, 0], ["V", "9e", 0.5, 0, 0], ["Se", "6c", 0, 0, 0.2533], ["Se", "18h", 0.1642, 0.8358, 0.5841]], "relaxed_in": "r²SCAN+rVV10", "starting_structure": "a calculated one from the Alexandria database"}, "values": {"sites": {"Ta": {"Vzz_1e21_V_per_m2": -16.4, "asymmetry": 0.0, "isotope": "181Ta", "quadrupole_coupling_size_MHz": 1254, "highest_NQR_line_MHz": 269}, "V": {"Vzz_1e21_V_per_m2": 2.63, "asymmetry": 0.42, "Vzz_axis": "at right angles to c", "isotope": "51V", "quadrupole_coupling_size_MHz": 3.31, "highest_NQR_line_MHz": 0.696}, "Se1": {"Vzz_1e21_V_per_m2": -6.94, "asymmetry": 0.0}, "Se2": {"Vzz_1e21_V_per_m2": -7.82, "asymmetry": 0.29}}}, "ground_state": {"method": "r²SCAN+rVV10", "program": "dft", "energy_above_hull_meV_per_atom": 17, "magnetic_order": "ferromagnetic", "kind_of_order_is_decided_in_this_method": false}, "notes_on_the_results": {"notes": ["By Löwdin's projections, V's d orbitals hold 3.75 electrons, and dxy + dx²−y² − (dxz + dyz)/2 − dz² is +0.13, with z along the axis of Vzz. These counts move charge from anions to cations, so they compare only between sites with like neighbours, and to about 0.03 electron. A positive imbalance makes Vzz more positive, but uneven p orbitals, which aren't counted, often outweigh it.", "At Ta, Se1 and Se2, a coarser mesh of k-points may change the gradient by up to a quarter, or by 0.04 × 10²¹ V/m² where it is small.", "The remaining notes are on the crystal's structure and ground state.", "The magnetic order is undecided, since the lowest states are too close to rank with confidence."]}, "run_times": {"this_property": ["r²SCAN+rVV10 single point with electric field gradients, 2 runs (12 atoms, spin-polarised): 78 s (7×7×7 k-mesh) and 1.9 min (9×9×9 k-mesh) on 16 vCPUs (Intel Xeon).", "r²SCAN+rVV10 single point (12 atoms, 8×8×8 k-mesh, spin-polarised): 41 s on 16 vCPUs (Intel Xeon).", "Together these used 61 vCPU-minutes."]}}